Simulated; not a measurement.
{"formula": "SrAgScSe3", "space_group": "C2/m", "property": "spin–orbit splittings at the band edges", "method": {"name": "r²SCAN with spin–orbit coupling", "program": "dft", "known_error": "In our tests on 11 semiconductors with no atom heavier than tellurium, r²SCAN's split-off energies were typically 5% under the measured ones (in Carrier and Wei, arXiv:cond-mat/0403409), while its gaps are usually too narrow, and its spin splittings have had only one test against measurement (Sakano et al., arXiv:1205.3005)."}, "notes": ["The bands, and so the gap, were made self-consistent with spin–orbit coupling, with no atom moved.", "The crystal has an inversion, which with time reversal keeps every level twofold, so no band's spins are split.", "Coordinates of k are in the reciprocal axes of the conventional cell.", "The remaining notes are on the crystal's structure and ground state.", "r²SCAN puts Cu's and Ag's filled d levels too high, so such a compound's gap is typically 0.6 to 1.1 eV too narrow, and can close."], "structure": {"cell": {"a": 17.637, "b": 4.015, "c": 8.555, "beta": 102.65}, "sites": [["Ag", "4i", 0.0267, 0, 0.712], ["Sr", "4i", 0.3663, 0, 0.9274], ["Sc", "4i", 0.3335, 0, 0.415], ["Se", "2a", 0, 0, 0], ["Se", "2d", 0, 0.5, 0.5], ["Se", "4i", 0.1745, 0, 0.3711], ["Se", "4i", 0.1831, 0, 0.8108]], "relaxed_in": "r²SCAN", "starting_structure": "a calculated one from the Open Quantum Materials Database"}, "values": {"r²SCAN_gap_without_the_coupling_eV": 0.63, "r²SCAN_gap_with_the_coupling_eV": 0.62, "valence_top_at": "Γ", "conduction_bottom_at": "zone-boundary point k = (1, 0, 0)", "valence_spin_splitting_meV": 0, "valence_spin_splitting_coefficient_α_eV_Å": 0, "conduction_spin_splitting_meV": 0, "conduction_spin_splitting_coefficient_α_eV_Å": 0}, "ground_state": {"method": "r²SCAN", "program": "dft", "energy_above_hull_meV_per_atom": 37, "magnetic_order": "none"}, "notes_on_the_results": {"notes": ["Without the coupling, neither edge is a threefold level that lies clear of the other bands, so no split-off energy is given."]}, "run_times": {"this_property": ["r²SCAN+SOC single point with band energies (12 atoms, 60 k-points, with a search for the band edges over many further k-points): 14 s on 16 vCPUs (AMD EPYC)."]}}